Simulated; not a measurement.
{"fragment": "CCC", "formula": "C3", "face": "tetragonal MoSi₂(112)", "about": "Part of a survey of atoms and small clusters of C, B, Si and P, some with N or O, which a precursor or co-reactant might leave in the thermal atomic layer deposition of MoSi2 on itself. The slab was cut from the crystal at rev-vdW-DF2's lattice (a = 3.215, c = 7.867 Å), and is 8.3 Å thick, with its lowest 57% of atoms held and Si outermost. In rev-vdW-DF2 it had the lowest surface energy of 19 endings of 9 low-index faces that aren't polar, each in its smallest cell, at chemical potentials midway between those of the film's equilibria with its two neighbouring solids. In rev-vdW-DF2's tests of this slab with Cl, CO and an adatom, a finer k-mesh than the energies' moved an energy of adsorption by up to 0.02 eV (1.8%), a wider cell (where the site was the same) by 0.03 eV (2.3%), and more held layers by 0.09 eV (7.4%), where the percentages are of those energies' mean size. Its outer atoms shift off their symmetric places, in patterns that lie within 0.02 eV a cell of one another. The film is taken to be this form of the crystal, though it may grow in another, or be amorphous.", "method": "Plane-wave PAW DFT. rev-vdW-DF2 made the structures and vibrations, from starts that learned potentials proposed, and r²SCAN+rVV10, optB88-vdW and RPBE are single points on those structures. optB88-vdW is close kin to rev-vdW-DF2, so their agreement shows little, and RPBE has no dispersion, so it binds large fragments too weakly. A star marks what is adsorbed. Each fragment is alone in its cell on a clean face, where a film that grows is crowded and rough. Energies are electronic, with no zero-point energy unless they say so. The slab is Mo24Si60, with its lowest 48 atoms held, in a cell of 1.24 nm² by 22.5 Å, with a dipole correction. Its k-mesh is 2×2 shifted for structures and 3×3 for energies, which are extrapolated from a Gaussian smearing of 0.2 eV. Each energy had a search for lower electronic states. rev-vdW-DF2's also tested for a magnet, and the other methods have spin only where it found one. Free molecules and solids were relaxed in rev-vdW-DF2 too, in cells and meshes of their own, and each method has one cutoff for them and the slab. Atoms count as bonded within 1.22 times the sum of their covalent radii plus 0.1 Å, and hollows of different stacking aren't told apart. Wavenumbers are with the slab held still, so by the reduced mass the stretch of a bond to one of its atoms is too low, by up to about half where that atom is much the lighter.", "search": "The learned potential PET-MAD relaxed 112 starts, which were made by docking it at random sites. It then tried 64 changes to the lowest. Another learned potential relaxed 144 more starts. DFT relaxed 2 of the proposed structures.", "known_errors": ["Against 9 binding energies of H, O and small molecules on Ru, Rh and Ir, derived from measurements, the mean absolute error was 0.33 eV (29% of the mean size) in rev-vdW-DF2, 0.49 (43%) in r²SCAN+rVV10, 0.33 (29%) in optB88-vdW and 0.29 (25%) in RPBE. In rev-vdW-DF2, all of them were too strong. RPBE's error is mostly that of NH₃ and two alkanes, which it binds too weakly or not at all. In rev-vdW-DF2, 7 differences between them of over 0.2 eV (0.61 on average) were 25% off, and 100% had the right sign. So rev-vdW-DF2 missed our pass mark (0.2 eV and 25%, with differences under 50% off and 85% right in sign). Trends between faces are barely tested. No measured case had a halogen, a precursor or a large ligand, or was on Mo or a compound.", "No measured case had B, Si, P, a bare cluster or a C–C scission, and the error in an energy of formation grows with each atom.", "A random 75 early fragments were searched again, about three times as hard and from another seed. In rev-vdW-DF2 that found a state over 0.1 eV lower (3% of a mean formation energy) in 6 of them, by at most 0.8 eV. The larger ones among them had had about 50 to 65 starts on PET-MAD, where later ones have 112."], "first_starts_that_became_something_else_on_PET-MAD": {"cyclo[CCC]*": 1}, "formation_energy_eV": {"reaction": "3 CH4(g) → CCC* + 6 H2(g)", "rev-vdW-DF2": 5.19, "r²SCAN+rVV10": 5.63, "optB88-vdW": 5.11, "RPBE": 6.04, "range": "0.93 eV, 17% of their mean size (0.52 eV without RPBE)", "signs": "agree"}, "formation_energy_per_atom_eV": {"rev-vdW-DF2": 1.73, "r²SCAN+rVV10": 1.88, "optB88-vdW": 1.7, "RPBE": 2.01}, "in_rev-vdW-DF2": {"bonded": "C to 1 Mo and 2 Si; C to 1 Mo; C to 1 Mo and 1 Si", "bonds_to_the_slab_Å": {"C1–Si(s)": [1.88, 1.9], "C1–Mo(s)": [2.36], "C2–Mo(s)": [2.33], "C3–Si(s)": [1.78], "C3–Mo(s)": [2.53]}, "own_bonds_Å": {"C1–C2": 1.36, "C2–C3": 1.27}, "bader_charge_e": -2.44, "bader_charges_e": {"C1": -1.31, "C2": -0.37, "C3": -0.75}, "work_function_eV": {"clean": 4.58, "with_it": 4.57}, "d_band_centre_of_the_bonded_atoms_when_clean_eV": -0.28, "largest_move_of_a_slab_atom_Å": 0.66, "wavenumbers_cm-1": "199 305 377 420 510 551 671 1217 1889", "poses_and_their_eV_above_it_on_the_structures_mesh": [["C to 1 Mo and 2 Si; C to 1 Mo; C to 1 Mo and 1 Si", 0.0], ["C to 1 Mo and 1 Si; C to 2 Si", 0.95]], "structure_Å": "C1 0.00 0.00 0.67; C2 -1.15 -0.54 1.17; C3 -2.34 -0.96 1.18; Mo(s) -1.56 -0.16 -1.09; Si(s) 1.11 -1.06 -0.42; Si(s) -0.03 1.82 0.14; Si(s) -3.54 -1.59 0.03"}, "doubts": ["Some of these results are doubtful; see the notes after them."], "notes_on_the_results": {"doubts": ["It moves distant atoms of the slab by up to 0.52 Å, so its energy may include a change of the face itself."]}, "run_times": ["a search for a fragment's poses with the learned potential PET-MAD (87 atoms): 350 s on 16 vCPUs (AMD EPYC).", "relaxations with a learned potential, and not DFT (87 atoms): 21 s on one shared H100.", "rev-vdW-DF2 relaxation of a slab, 3 runs (84 to 87 atoms): 23 to 71 s each on 16 vCPUs (AMD EPYC).", "rev-vdW-DF2 single point on a slab, with a search for lower electronic states, 3 runs (84 to 87 atoms): 14 to 248 s each on 16 vCPUs (AMD EPYC, Intel Xeon).", "r²SCAN+rVV10 single point on a slab, with a search for lower electronic states, 2 runs (84 to 87 atoms): 67 to 137 s each on 16 vCPUs (AMD EPYC, Intel Xeon).", "optB88-vdW single point on a slab, with a search for lower electronic states, 2 runs (84 to 87 atoms): 36 to 48 s each on 16 vCPUs (AMD EPYC, Intel Xeon).", "RPBE single point on a slab, with a search for lower electronic states, 2 runs (84 to 87 atoms): 15 to 40 s each on 16 vCPUs (AMD EPYC, Intel Xeon).", "rev-vdW-DF2 force constants of an adsorbate by finite differences in the DFT code (87 atoms): 414 s on 16 vCPUs (Intel Xeon)."]}